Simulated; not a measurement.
{"formula": "SrSnV2O8", "space_group": "C2/c", "property": "Mössbauer parameters", "of": {"nucleus": "119Sn"}, "method": {"name": "r²SCAN", "program": "dft", "known_error": "In our tests its isomer shifts missed 27 measured ones by 0.12 mm/s on average, and its splittings were typically a quarter off, and too large for tin(II)."}, "notes": ["The parameters are for atoms at rest. Velocities are for the γ ray of 23.87 keV. The splitting has the sign of eQVzz, for the excited level's tabulated quadrupole moment Q of −132 mb (Stone, IAEA, INDC(NDS)-0833, 2021).", "The isomer shift is against CaSnO₃ or SnO₂, from the density at the nucleus by a straight line that is fitted to the measured shifts of 27 sites. How well it ranks similar crystals hasn't been tested.", "Spin–orbit coupling is left out, which can move the gradients at and beside Sn. In our tests it moved some heavy elements' by next to nothing, and Bi's in Bi₂Se₃ by over half.", "The remaining notes are on the crystal's structure and ground state.", "In our tests on thirteen oxides of pentavalent V, the gap in r²SCAN was from 13% narrower than the measured one to 30% wider, and more often wider."], "values": {"sites": {"Sn": {"isomer_shift_mm_per_s": -0.01, "quadrupole_splitting_mm_per_s": -0.29, "Vzz_1e21_V_per_m2": 3.3, "asymmetry": 0.64, "Vzz_axis": "at 89° to its shortest bond (to O)"}}}, "structure": {"cell": {"a": 16.718, "b": 5.669, "c": 8.583, "beta": 118.91}, "sites": [["Sr", "4e", 0, 0.6724, 0.25], ["Sn", "4c", 0.25, 0.25, 0], ["V", "8f", 0.1404, 0.2327, 0.2611], ["O", "8f", 0.0396, 0.2804, 0.087], ["O", "8f", 0.1375, 0.0408, 0.8557], ["O", "8f", 0.1589, 0.4722, 0.4033], ["O", "8f", 0.2254, 0.2254, 0.2083]], "relaxed_in": "r²SCAN", "starting_structure": "a guess, made by putting other elements into another crystal's structure, and relaxing or resizing it with learned potentials"}, "ground_state": {"method": "r²SCAN", "program": "dft", "energy_above_hull_meV_per_atom": 0, "magnetic_order": "none"}, "notes_on_the_results": {"notes": ["By Löwdin's projections, Sn's valence shell holds 0.78 s and 1.43 p electrons, of which the p orbital along the axis of Vzz holds 0.48 electrons, and the two across it 0.48 each on average. These counts move charge from anions to cations, so they compare only between sites with like neighbours, and to about 0.03 electron. In our tests an imbalance of under 0.2 electron followed the gradient poorly. In a few test crystals an s electron was worth about +3.6 mm/s of shift, and a p electron −0.4."]}, "run_times": {"this_property": ["r²SCAN single point with electric field gradients (24 atoms, 120 k-points): 15 s on 16 vCPUs (AMD EPYC).", "r²SCAN single point (24 atoms, 120 k-points): 15 s on 16 vCPUs (AMD EPYC).", "Together these used 8.0 vCPU-minutes."]}}